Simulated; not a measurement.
{"formula": "PbAlAtO6", "space_group": "P312", "property": "relaxed structure and formation energy", "method": {"name": "r²SCAN", "program": "dft", "known_error": "On oxides and halides in our tests, it missed measured formation enthalpies by 0.07 eV per atom and volumes by 1% on average."}, "notes": ["A learned potential took the relaxation's first steps, and DFT finished it. No distortion of lower symmetry was looked for, except any that an order of spins or orbitals brings, so the crystal may be unstable against one.", "The values with spin–orbit coupling rest on a further run, with no atom moved. All the others leave it out. In our tests on four compounds of Pb, formation energies lay 0.12 eV per atom below measured enthalpies on average without the coupling, and 0.03 below with it.", "The hull is built from a list of measured and predicted phases of these elements, in the same method. Most of those were relaxed by a learned potential and then loosely by DFT, which in a few left the potential's cell as it was.", "Our list of phases has no other structure of this formula, so none was compared.", "Nearly all the compounds of At from which the hull is built are copies of like elements' compounds, so a missing competing phase is likelier than usual.", "Spin–orbit coupling, left out unless a result names it, is strong in At. In our r²SCAN tests it raised four astatides' formation energies by 0.2 eV per At atom, lowered KAtF₄'s by as much, and narrowed the astatides' gaps by up to 0.9 eV.", "Astatine has no stable isotope, so this crystal is radioactive."], "caution": "Some of these results are doubtful; see the notes after them.", "structure": {"cell": {"a": 5.199, "c": 5.437}, "sites": [["Pb", "1a", 0, 0, 0], ["Al", "1d", "1/3", "2/3", 0.5], ["At", "1f", "2/3", "1/3", 0.5], ["O", "6l", 0.0117, 0.3864, 0.7021]], "relaxed_in": "r²SCAN", "before_relaxation": {"source": "a guess, made by putting other elements into another crystal's structure, with its cell estimated from like compounds, by learned potentials and a fit to DFT's volumes", "space_group": "P312", "cell": {"a": 5.252, "c": 5.217}, "sites": [["Pb", "1a", 0, 0, 0], ["Al", "1d", "1/3", "2/3", 0.5], ["At", "1f", "2/3", "1/3", 0.5], ["O", "6l", 0.0202, 0.3862, 0.7095]]}}, "values": {"formation_energy_eV_per_atom": -1.269, "energy_above_hull_meV_per_atom": 132, "band_gap_eV": 0.58, "gap_is_direct": false, "least_direct_gap_eV": 0.82, "density_g_per_cm3": 7.05, "volume_Å3_per_atom": 14.14, "magnetic_order": "none", "formation_energy_with_spin_orbit_eV_per_atom": -1.145, "band_gap_with_spin_orbit_eV": 0.58, "least_direct_gap_with_spin_orbit_eV": 0.84, "dimensions_of_bonding": 3, "is_polar": false, "nearest_neighbours_Å": {"Al–O": 1.92, "At–O": 2.0, "Pb–O": 2.56}, "neighbours": {"Pb": "6 O at 2.56 Å [PbO₆ octahedron, angles 84 to 97°]", "Al": "6 O at 1.92 Å [AlO₆ octahedron, angles 82 to 98°]", "At": "6 O at 2.00 Å", "O": "1 Al at 1.92 Å, 1 At at 2.00 Å (Al–O–At 100°) and 1 Pb at 2.56 Å"}, "lowest_mixture_of_other_formulas": [{"formula": "PbAt2O6", "space_group": "Pbcn", "share_of_atoms": 0.5, "formation_energy_eV_per_atom": -0.639, "structure_is_by_analogy": true}, {"formula": "Al2O3", "space_group": "R-3c", "share_of_atoms": 0.278, "formation_energy_eV_per_atom": -3.308, "structure_is_from": "the Materials Project"}, {"formula": "PbO2", "space_group": "P4_2/mnm", "share_of_atoms": 0.167, "formation_energy_eV_per_atom": -0.964, "structure_is_from": "the Materials Project"}, {"formula": "O2", "space_group": "C2/m", "share_of_atoms": 0.056, "formation_energy_eV_per_atom": -0.028, "structure_is_from": "the Materials Project"}], "energy_above_that_mixture_meV_per_atom": 132}, "notes_on_the_results": {"notes": ["With a gap as narrow as this crystal's, r²SCAN can put the wrong valley lowest, as it does in Ge.", "Through its 6 O, Pb shares corners with 6 Al and 6 At. Through its 6 O, Al shares edges with 3 At, and corners with 6 Pb. Through its 6 O, At shares edges with 3 Al, and corners with 6 Pb.", "The formation energy is relative to fcc Pb, fcc Al, solid At₂ (a calculated form, as the solid has never been made) and O₂ molecules.", "The relaxed crystal is itself among the listed phases, one built by analogy with a form of PbAlIO₆.", "No moments survive from a start with parallel spins.", "The band gap is indirect, from a point near k = (0.67, −0.33, 0.16) to A. The least direct gap lies at A. Here k is in the reciprocal axes of the conventional cell.", "Spin–orbit coupling changes the gap by at most a third, and on average narrows the direct gaps by under a third of the least one, so the bands are taken not to be inverted by it.", "At its size, the gap in r²SCAN is typically 20 to 40% too narrow, by our tests, and can be under half the real one."]}, "run_times": {"relaxation_and_ground_state": ["The learned potential PET-MAD, first guess at the structure, which DFT may not use (9 atoms): 12 s on 4 vCPUs (Intel Xeon).", "r²SCAN single point, 3 runs (9 atoms): from 12 s (5×5×5 k-mesh) to 26 s (81 k-points, spin-polarised) on 4 vCPUs (Intel Xeon), summing to 51 s.", "r²SCAN relaxation (9 atoms, 150 k-points, 12 steps): 1.7 min on 4 vCPUs (Intel Xeon).", "r²SCAN single point with band energies, 3 runs (9 atoms, 6×6×6 k-mesh): from 13 s (bands at 10 k-points) to 31 s (bands at 146 k-points) on 4 vCPUs (Intel Xeon), summing to 57 s.", "r²SCAN+SOC single point with band energies (9 atoms, 5×5×5 k-mesh, bands at 10 k-points): 67 s on 4 vCPUs (Intel Xeon).", "r²SCAN+SOC single point with band energies (9 atoms, 5×5×5 k-mesh, with a search for the band edges over many further k-points): 87 s on 16 vCPUs (Intel Xeon).", "Together these used 42 vCPU-minutes."]}}